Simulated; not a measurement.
{"formula": "GeSiSe3", "space_group": "P-31m", "property": "orbital make-up of the electronic states", "method": {"name": "r²SCAN+rVV10, with Löwdin's projections of the states", "program": "our DFT code", "known_error": "In our tests on 61 crystals, our DFT code and VASP agreed within 0.05 eV on a centre and 1 point on a share nine times in ten, but another choice of orbitals often changes a share by 10 to 60% of itself, and typically moves a centre by 0.1 eV, or by 0.3 for an early metal's d and 0.7 for a metal's p."}, "notes": ["Our DFT code projects the states on free atoms' orbitals, made orthogonal by Löwdin's method, and our own script averages over energy, so counts and shares are approximate.", "A shell's centre is the mean energy of the middle 80% of its filled states, over all its element's atoms, and its marks are the means around their 10% and 90% points. Its count includes its share of the bonds, so a formally empty shell has one too.", "Energies are from the Fermi level, and states are counted down to −17 eV. A shell may have gaps between its marks, so its centre is a mean and needn't be a level. Weight in a distant band can pull a mark far out, and the centre too.", "Densities of states are of both spins, and are converged to about 5%, except beside narrow peaks and in dips. Those at the Fermi level are averaged over about 0.1 eV, so beside a steep edge they take in its tail.", "The rest of the states lies in shells that aren't named, such as most elements' outer s, or in no orbital, as between the atoms.", "These states are calculated without spin–orbit coupling, which would split Se 4p."], "structure": {"cell": {"a": 6.365, "c": 6.653}, "sites": [["Ge", "2c", "1/3", "2/3", 0], ["Si", "2e", 0, 0, 0.1716], ["Se", "6k", 0.3441, 0, 0.2636]], "relaxed_in": "r²SCAN+rVV10", "starting_structure": "a calculated one from the Alexandria database"}, "values": {"filled_shells": {"Ge 4s": {"electrons_per_atom": 1.7, "centre_eV": -7.39, "lower_mark_eV": -11.5, "upper_mark_eV": -0.8}, "Ge 4p": {"electrons_per_atom": 2.0, "centre_eV": null, "lower_mark_eV": null, "upper_mark_eV": -2.0}, "Si 3p": {"electrons_per_atom": 2.4, "centre_eV": null, "lower_mark_eV": null, "upper_mark_eV": -2.1}, "Se 4p": {"electrons_per_atom": 4.3, "centre_eV": -3.04, "lower_mark_eV": -6.6, "upper_mark_eV": -1.0}}, "states_at_the_fermi_level_per_eV_per_atom": 0.45, "mean_states_per_eV_per_atom_in_ranges_from_the_fermi_level": {"−1.5 to 0 eV": 0.41, "−0.3 to 0 eV": 0.49, "0 to 0.3 eV": 0.22, "0 to 1.5 eV": 0.13}, "shares_at_the_fermi_level_percent": {"Se 4p": 69, "Ge 4s": 22, "Si 3p": 3, "Ge 4p": 2, "the rest": 4}, "states_at_the_fermi_level_per_eV_per_atom_of_its_element": {"Ge 4s": 0.5, "Ge 4p": 0.054, "Si 3p": 0.061, "Se 4p": 0.52}}, "ground_state": {"method": "r²SCAN+rVV10", "program": "our DFT code", "energy_above_hull_meV_per_atom": 86, "magnetic_order": "none"}, "notes_on_the_results": {"notes": ["Part of Ge 4p lies far down, among the s bands, which pull its lower mark down to −13.4 eV, and can pull its centre too, which comes out at −4.77 eV, so neither is given as a value.", "Part of Si 3p lies far down, among the s bands, which pull its lower mark down to −13.6 eV, and can pull its centre too, which comes out at −5.77 eV, so neither is given as a value.", "Within 1.5 eV of the Fermi level the density of states, per eV and atom and averaged over about 0.1 eV, is highest (0.78) at −1.15 eV. Within 1.5 eV of the Fermi level it is lowest (0.000) at the upper end of that range."]}, "run_times": {"this_property": ["Our DFT code, r²SCAN+rVV10 single point with density of states (10 atoms, 294 k-points, 1,440-point k-mesh for the density of states): 21 s on 16 vCPUs (AMD EPYC)."]}}